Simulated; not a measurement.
{"formula": "NiAu2Zn2", "space_group": "C2/m", "property": "orbital make-up of the electronic states", "method": {"name": "r²SCAN, with Löwdin's projections of the states", "program": "our DFT code", "known_error": "In our tests on 61 crystals, our DFT code and VASP agreed within 0.05 eV on a centre and 1 point on a share nine times in ten, but another choice of orbitals often changes a share by 10 to 60% of itself, and typically moves a centre by 0.1 eV, or by 0.3 for an early metal's d and 0.7 for a metal's p."}, "notes": ["Our DFT code projects the states on free atoms' orbitals, made orthogonal by Löwdin's method, and our own script averages over energy, so counts and shares are approximate.", "A shell's centre is the mean energy of the middle 80% of its filled states, over all its element's atoms, and its marks are the means around their 10% and 90% points. Its count includes its share of the bonds, so a formally empty shell has one too.", "In our tests against measurement (in arXiv:1505.05245 and arXiv:2007.11150), r²SCAN put the d states of Zn and Cd 1.6 to 3.2 eV too high.", "Energies are from the Fermi level, and states are counted down to −12 eV, or −17 for Zn 3d. A shell may have gaps between its marks, so its centre is a mean and needn't be a level. Weight in a distant band can pull a mark far out, and the centre too.", "Densities of states are of both spins, and are converged to about 5%, except beside narrow peaks and in dips. Those at the Fermi level are averaged over about 0.1 eV, so beside a steep edge they take in its tail.", "These states are calculated without spin–orbit coupling, which would split Au 5d."], "caution": "Some of these results are doubtful; see the notes after them.", "values": {"filled_shells": {"Ni 3d": {"electrons_per_atom": 9.1, "centre_eV": -1.15, "lower_mark_eV": -2.8, "upper_mark_eV": -0.5}, "Au 5d": {"electrons_per_atom": 9.8, "centre_eV": -5.05, "lower_mark_eV": -7.1, "upper_mark_eV": -3.2}, "Zn 3d": {"electrons_per_atom": 10.0, "centre_eV": -7.64, "lower_mark_eV": -8.1, "upper_mark_eV": -6.5}}, "states_at_the_fermi_level_per_eV_per_atom": 0.36, "mean_states_per_eV_per_atom_in_ranges_from_the_fermi_level": {"−1.5 to 0 eV": 1.18, "−0.3 to 0 eV": 0.43, "0 to 0.3 eV": 0.33, "0 to 1.5 eV": 0.27}, "shares_at_the_fermi_level_percent": {"Ni 3d": 39, "Au 5d": 8, "Zn 3d": 1, "the rest": 53}, "states_at_the_fermi_level_per_eV_per_atom_of_its_element": {"Ni 3d": 0.7, "Au 5d": 0.073, "Zn 3d": 0.008}}, "structure": {"cell": {"a": 9.078, "b": 3.774, "c": 6.03, "beta": 135.15}, "sites": [["Ni", "2a", 0, 0, 0], ["Au", "4i", 0.2132, 0, 0.791], ["Zn", "4i", 0.4099, 0, 0.6201]], "relaxed_in": "r²SCAN", "starting_structure": "a calculated one from the Alexandria database"}, "ground_state": {"method": "r²SCAN", "program": "our DFT code", "energy_above_hull_meV_per_atom": 65, "magnetic_order": "none"}, "notes_on_the_results": {"notes": ["Within 1.5 eV of the Fermi level the density of states, per eV and atom and averaged over about 0.1 eV, is highest (2.61) at −1.05 eV. It stays above half of that from −1.28 to −0.73 eV. Within 1.5 eV of the Fermi level it is lowest (0.23) at +0.95 eV.", "The rest of the states lies in shells that aren't named, such as most elements' outer s, or in no orbital, as between the atoms. At the Fermi level it is so large that the named shells are a poor description. Most metals' empty p shells aren't projected on, so their neighbours' counts and shares take in part of that weight.", "The remaining notes are on the crystal's structure and ground state.", "The crystal's relaxation moved far from the starting structure."]}, "run_times": {"this_property": ["Our DFT code, r²SCAN single point with density of states (5 atoms, 11×11×11 k-mesh, 20×20×20 k-mesh for the density of states): 30 s on 16 vCPUs (AMD EPYC)."]}}